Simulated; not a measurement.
{"formula": "CsBa(CO3)F", "space_group": "P-6m2", "property": "band gap", "method": {"name": "HSE06, without phonons or spin–orbit coupling, but for the values that name the coupling", "program": "dft", "known_error": "In our tests on crystals other than halides to which it gave 4 to 6 eV, HSE06 missed 14 measured band gaps by 0.4 eV on average, nearly always too narrow, and 28 edges of absorption by as much, either way."}, "structure": {"cell": {"a": 5.578, "c": 5.148}, "sites": [["Cs", "1a", 0, 0, 0], ["Ba", "1d", "1/3", "2/3", 0.5], ["C", "1f", "2/3", "1/3", 0.5], ["O", "3k", 0.8004, 0.1996, 0.5], ["F", "1c", "1/3", "2/3", 0]], "relaxed_in": "r²SCAN", "starting_structure": "a calculated one from the Open Quantum Materials Database"}, "values": {"band_gap_eV": 5.9, "gap_type": "direct", "valence_top_at": "Γ", "conduction_bottom_at": "Γ", "least_direct_gap_eV": 5.9, "band_gap_with_spin_orbit_eV": 5.9}, "ground_state": {"method": "r²SCAN", "program": "dft", "energy_above_hull_meV_per_atom": 6, "band_gap_eV": 4.76, "magnetic_order": "none"}, "notes_on_the_results": {"notes": ["The valence bands are as high at A, to within 0.01 eV.", "Spin–orbit coupling doesn't change the gap in r²SCAN on this structure, and so is taken not to change HSE06's."]}, "run_times": {"this_property": ["HSE06 single point with band energies (7 atoms, 4×4×4 k-mesh, bands at 2 k-points): 14 s on 16 vCPUs (Intel Xeon).", "r²SCAN+SOC single point with band energies (7 atoms, 80 k-points, with a search for the band edges over many further k-points): 16 s on 16 vCPUs (Intel Xeon).", "Together these used 8.0 vCPU-minutes.", "Of these, the runs added for a study of the band edges with spin–orbit coupling (methods run: r²SCAN+SOC) used 4.3 vCPU-minutes.", "A calculation may also rest on runs that weren't added for it."]}}